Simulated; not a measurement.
{"formula": "Mn2SnS4", "space_group": "Cmmm", "property": "effective masses", "method": {"name": "r²SCAN without spin–orbit coupling or phonons, as the bare bands' conductivity masses, averaged over each edge's carriers at 300 K", "program": "The DFT code and BoltzTraP2 26.3.1", "known_error": "We have no test on magnets, whose masses depend strongly on the functional."}, "notes": ["A carrier's mass is the harmonic mean over directions.", "The distance to the next band is the least at one k-point, among the states within 0.1 eV of the edge.", "The moments are held in their order, which a real crystal may have lost at 300 K. Another order, even of nearly the same energy, can halve or double a heavy mass.", "Coordinates of k are in the reciprocal axes of the conventional cell.", "The remaining notes are on the crystal's structure and ground state.", "r²SCAN can choose the wrong magnetic order, or give one to a crystal that really has none."], "caution": "Some of these results are doubtful; see the notes after them.", "structure": {"cell": {"a": 7.362, "b": 10.432, "c": 3.666}, "sites": [["Mn", "4e", 0.25, 0.25, 0], ["Sn", "2c", 0.5, 0, 0.5], ["S", "4g", 0.2564, 0, 0], ["S", "4j", 0, 0.2559, 0.5]], "relaxed_in": "r²SCAN", "starting_structure": "a calculated one from the Materials Project"}, "values": {"electron_mass_mₑ": 0.47, "electron_masses_by_direction_mₑ": {"along b": 0.38, "along c": 0.48, "along a": 0.6}, "electron_density_of_states_mass_mₑ": 0.53, "effective_density_of_conduction_states_at_300_K_per_cm3": 9.6e+18, "conduction_bottom_at": "zone-boundary point k = (0, 1, 0.5)", "distance_to_the_next_conduction_band_of_its_spin_eV": 1.66, "hole_mass_mₑ": 0.67, "hole_masses_by_direction_mₑ": {"along b": 0.35, "along c": 1.3, "along a": 1.3}, "hole_density_of_states_mass_mₑ": 0.95, "effective_density_of_valence_states_at_300_K_per_cm3": 2.3e+19, "valence_top_at": "zone-boundary point k = (0.5, 0.5, 0)", "distance_to_the_next_valence_band_of_its_spin_eV": 0.08}, "ground_state": {"method": "r²SCAN", "program": "dft", "energy_above_hull_meV_per_atom": 19, "magnetic_order": "antiferromagnetic"}, "notes_on_the_results": {"notes": ["The gap of these bands, 0.62 eV, is well under HSE06's, 1.44, so their edges may be other states than the real ones, or have other shapes.", "The remaining notes are on the crystal's structure and ground state.", "Without a U, the gap in r²SCAN of a compound with moments on an open d shell can be several times too narrow."]}, "run_times": {"this_property": ["r²SCAN single point with band energies, 5 runs (7 atoms, 250 k-points, spin-polarised): from 14 s (bands at 113 k-points) to 26 s (bands at 299 k-points) on 16 vCPUs, summing to 99 s.", "BoltzTraP2, band interpolation and Boltzmann transport (7 atoms, 6 bands, 633 irreducible k-points): 9 s on 4 vCPUs (Intel Xeon).", "Together these used 27 vCPU-minutes."]}}